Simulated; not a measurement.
{"formula": "Ba4As2O", "space_group": "P2_1/m", "property": "band gap under pressure", "method": {"name": "r²SCAN+rVV10, from cells of slightly less and more volume with the shape and atoms relaxed, at 0 K", "program": "dft", "known_error": "In our tests of r²SCAN on nine mostly stiff crystals without moments, the gap's dE/d ln V was on average 1.0 eV from the measured one and its dE/dP 7 meV per GPa, though a soft crystal's error per GPa can be many times that."}, "caution": "The crystal's structure or ground state is in some doubt; see the notes after the results.", "structure": {"cell": {"a": 7.337, "b": 7.244, "c": 9.531, "beta": 109.33}, "sites": [["Ba", "2e", 0.0663, 0.25, 0.3636], ["Ba", "2e", 0.0843, 0.25, 0.9248], ["Ba", "4f", 0.4991, 0.0017, 0.2566], ["As", "2e", 0.7176, 0.25, 0.051], ["As", "2e", 0.7704, 0.25, 0.5706], ["O", "2e", 0.2692, 0.25, 0.1978]], "relaxed_in": "r²SCAN+rVV10", "starting_structure": "a calculated one from the Alexandria database"}, "values": {"gap_slope_with_pressure_meV_per_GPa": 157, "gap_slope_with_log_volume_eV": -3.85, "least_direct_gap_slope_with_log_volume_eV": -3.57, "hydrostatic_bulk_modulus_GPa": 24.5}, "ground_state": {"method": "r²SCAN+rVV10", "program": "dft", "energy_above_hull_meV_per_atom": 69, "band_gap_eV": 0.91, "magnetic_order": "none"}, "notes_on_the_results": {"notes": ["With 2% less and more volume (steps of 0.02 in ln V), and the shape and atoms relaxed, the pressure changes by +0.51 and −0.47 GPa, which is a bulk modulus of 24.5 GPa. Each 1% of volume changes a by 0.52%, b by 0.39% and c by 0.01%, and the angles too.", "The r²SCAN+rVV10 gap changes by +76 meV when squeezed and by −78 meV when stretched, so dE/d ln V is −3.85 eV and dE/dP is 156.8 meV per GPa.", "The least direct gap changes by +71 meV when squeezed and by −72 meV when stretched, so its dE/d ln V is −3.57 eV and its dE/dP is 145.6 meV per GPa.", "The remaining notes are on the crystal's structure and ground state.", "The crystal lies 69 meV per atom above another structure of this formula, one built by analogy with a form of Ba₄Bi₂O, in space group I4mm.", "Another structure of this formula, one from the Materials Project in space group I4/mmm, lies 66 meV per atom below the crystal.", "At its size, the gap in r²SCAN+rVV10 is typically 20 to 40% too narrow, by our tests, and can be under half the real one."]}, "run_times": {"this_property": ["r²SCAN+rVV10 relaxation in a fixed cell, 7 runs (14 atoms, 80 k-points): from 23 s (1 step) to 35 s (4 steps) on 16 vCPUs (Intel Xeon), summing to 3.3 min.", "r²SCAN+rVV10 single point with band energies, 3 runs (14 atoms): from 16 s (24 k-points, bands at 37 k-points) to 23 s (60 k-points, bands at 43 k-points) on 16 vCPUs (Intel Xeon), summing to 57 s.", "Together these used 68 vCPU-minutes."]}}